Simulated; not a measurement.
{"series": "Sc(acac)3* → Sc(CH3C(O)CHC(CH2)O)(acac)2* + H* (acac is acetylacetonate, C5H7O2), on the clean faces of conductors", "what_changes": "the face", "about": "These values are gathered from the members' own records, and the series may have further members that aren't given here. A pair of members is compared in the methods that have both. The methods disagree on it if two put it in opposite orders, each by more than any stated margin, and it's otherwise too close to tell if one is within that margin. Signs are counted likewise. A percentage is null where the mean size is within the margin. Agreement between methods doesn't show that they're right.", "quantities": [{"quantity": "the reaction's energy, in eV", "methods_and_checks": ["Plane-wave PAW DFT. rev-vdW-DF2 made the structures and vibrations, from starts that learned potentials proposed, and r²SCAN+rVV10, optB88-vdW and RPBE are single points on those structures. optB88-vdW is close kin to rev-vdW-DF2, so their agreement shows little, and RPBE has no dispersion, so it binds large fragments too weakly. A star marks what is adsorbed. Each fragment is alone in its cell on a clean face, where a film that grows is crowded and rough. Energies are electronic, with no zero-point energy unless they say so. Against 9 binding energies of H, O and small molecules on Ru, Rh and Ir, derived from measurements, the mean absolute error was 0.33 eV (29% of the mean size) in rev-vdW-DF2, 0.49 (43%) in r²SCAN+rVV10, 0.33 (29%) in optB88-vdW and 0.29 (25%) in RPBE. In rev-vdW-DF2, all of them were too strong. RPBE's error is mostly that of NH₃ and two alkanes, which it binds too weakly or not at all. In rev-vdW-DF2, 7 differences between them of over 0.2 eV (0.61 on average) were 25% off, and 100% had the right sign. So rev-vdW-DF2 missed our pass mark (0.2 eV and 25%, with differences under 50% off and 85% right in sign). Trends between faces are barely tested. No measured case had a halogen, a precursor or a large ligand, or was on Mo or a compound. In all 26 whole reactions that were checked against tabulated enthalpies (of metal halides, carbonyls and RuO₄), all four methods put the way from the gaseous precursor to the film too far uphill, by a mean 1.6 to 1.9 eV a molecule (47% to 57% of the mean size). Their spread doesn't show this error, and how it's shared among the steps is unknown."], "members": [{"member": "Al₃Sc(111)", "rev-vdW-DF2": -0.19, "r²SCAN+rVV10": -0.2, "optB88-vdW": -0.16, "RPBE": 0.25}, {"member": "ScSi(010)", "rev-vdW-DF2": -0.34, "r²SCAN+rVV10": -0.44, "optB88-vdW": -0.41, "RPBE": -0.27}], "agreement": {"margin": 0.05, "all methods but RPBE": {"on_each_member's_sign": {"agree": 2, "disagree": 0}, "on_each_pair's_order": {"agree": 1, "disagree": 0}}, "all methods": {"on_each_member's_sign": {"agree": 1, "disagree": 1}, "on_each_pair's_order": {"agree": 1, "disagree": 0}}, "r²SCAN+rVV10 against rev-vdW-DF2": {"on_each_member's_sign": {"agree": 2, "disagree": 0}, "on_each_pair's_order": {"agree": 1, "disagree": 0}, "mean_difference": -0.055, "mean_absolute_difference_as_percent_of_the_mean_size": 20.8, "mean_absolute_difference_in_changes_between_members_as_percent_of_their_mean_size": 60.0}, "optB88-vdW against rev-vdW-DF2": {"on_each_member's_sign": {"agree": 2, "disagree": 0}, "on_each_pair's_order": {"agree": 1, "disagree": 0}, "mean_difference": -0.02, "mean_absolute_difference_as_percent_of_the_mean_size": 18.9, "mean_absolute_difference_in_changes_between_members_as_percent_of_their_mean_size": 66.7}, "RPBE against rev-vdW-DF2": {"on_each_member's_sign": {"agree": 1, "disagree": 1}, "on_each_pair's_order": {"agree": 1, "disagree": 0}, "mean_difference": 0.255, "mean_absolute_difference_as_percent_of_the_mean_size": 96.2, "mean_absolute_difference_in_changes_between_members_as_percent_of_their_mean_size": 246.7}}}, {"quantity": "the barrier, as the rise from the reactants to the highest of them, the top and the products, in eV", "methods_and_checks": ["Plane-wave PAW DFT. rev-vdW-DF2 made the structures and vibrations, from starts that learned potentials proposed, and r²SCAN+rVV10, optB88-vdW and RPBE are single points on those structures. optB88-vdW is close kin to rev-vdW-DF2, so their agreement shows little, and RPBE has no dispersion, so it binds large fragments too weakly. A star marks what is adsorbed. Each fragment is alone in its cell on a clean face, where a film that grows is crowded and rough. Energies are electronic, with no zero-point energy unless they say so. Against 15 barriers of small molecules on Ru, Rh, Ir and NiAl, derived from measurements (three are those of functionals that match molecular beams, one of them RPBE), the mean absolute error was 0.41 eV (46% of the mean size) in rev-vdW-DF2, 0.50 (55%) in r²SCAN+rVV10, 0.35 (39%) in optB88-vdW and 0.16 (18%) in RPBE. On average rev-vdW-DF2 put the 7 from the gas 0.56 eV (77%) too low, the 5 splittings on the surface 0.29 eV (31%) too low and the 3 recombinations 0.28 eV (22%) too high. In rev-vdW-DF2, 29 differences between them of over 0.2 eV (0.87 on average) were 58% off, and 86% had the right sign. So rev-vdW-DF2 missed our pass mark (0.2 eV and 25%, with differences under 50% off and 85% right in sign). RPBE met it. Trends between faces are barely tested. No measured case had a halogen, a precursor or a large ligand, or was on Mo or a silicide. In all 26 whole reactions that were checked against tabulated enthalpies (of metal halides, carbonyls and RuO₄), all four methods put the way from the gaseous precursor to the film too far uphill, by a mean 1.6 to 1.9 eV a molecule (47% to 57% of the mean size). Their spread doesn't show this error, and how it's shared among the steps is unknown."], "members": [{"member": "Al₃Sc(111)", "rev-vdW-DF2": 0.7, "r²SCAN+rVV10": 0.69, "optB88-vdW": 0.7, "RPBE": 1.12}, {"member": "ScSi(010)", "rev-vdW-DF2": 0.74, "r²SCAN+rVV10": 0.74, "optB88-vdW": 0.76, "RPBE": 0.88}], "agreement": {"margin": 0.05, "all methods but RPBE": {"on_each_member's_sign": {"agree": 2, "disagree": 0}, "on_each_pair's_order": {"agree": 0, "disagree": 0, "too_close_to_tell": 1}}, "all methods": {"on_each_member's_sign": {"agree": 2, "disagree": 0}, "on_each_pair's_order": {"agree": 0, "disagree": 1}}, "r²SCAN+rVV10 against rev-vdW-DF2": {"on_each_member's_sign": {"agree": 2, "disagree": 0}, "on_each_pair's_order": {"agree": 0, "disagree": 0, "too_close_to_tell": 1}, "mean_difference": -0.005, "mean_absolute_difference_as_percent_of_the_mean_size": 0.7, "mean_absolute_difference_in_changes_between_members_as_percent_of_their_mean_size": null}, "optB88-vdW against rev-vdW-DF2": {"on_each_member's_sign": {"agree": 2, "disagree": 0}, "on_each_pair's_order": {"agree": 0, "disagree": 0, "too_close_to_tell": 1}, "mean_difference": 0.01, "mean_absolute_difference_as_percent_of_the_mean_size": 1.4, "mean_absolute_difference_in_changes_between_members_as_percent_of_their_mean_size": null}, "RPBE against rev-vdW-DF2": {"on_each_member's_sign": {"agree": 2, "disagree": 0}, "on_each_pair's_order": {"agree": 0, "disagree": 0, "too_close_to_tell": 1}, "mean_difference": 0.28, "mean_absolute_difference_as_percent_of_the_mean_size": 38.9, "mean_absolute_difference_in_changes_between_members_as_percent_of_their_mean_size": null}}}]}